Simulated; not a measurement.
{"formula": "Ni2Ge", "space_group": "P-62m", "property": "relaxed structure and formation energy", "method": {"name": "r²SCAN", "program": "dft", "known_error": "On alloys and other crystals with few anions or none in our tests, it missed measured formation enthalpies by 0.05 eV per atom and volumes by 1.5% on average. Its competing phases and elements may have used any of our builds. Put on one zero, their energies agreed within 0.13 meV per atom in nine of ten, but about one magnetic run in fifty ended in another state."}, "notes": ["A learned potential took the relaxation's first steps, and DFT finished it. No distortion of lower symmetry was looked for, except any that an order of spins or orbitals brings, so the crystal may be unstable against one.", "The hull is built from a list of measured and predicted phases of these elements, in the same method. Most of those were relaxed by a learned potential and then loosely by DFT, which in a few left the potential's cell as it was.", "In our tests the cohesive energies of 22 transition metals missed by 0.4 eV per atom on average, and a compound carries its elements' errors in proportion.", "The states at the Fermi level are averaged over about 0.1 eV.", "A label such as Ni1 counts that element's sites, in the structure's order.", "The formation energy is relative to ferromagnetic fcc Ni and diamond Ge."], "caution": "Some of these results are doubtful; see the notes after them.", "values": {"formation_energy_eV_per_atom": -0.255, "energy_above_hull_meV_per_atom": 6, "cohesive_energy_eV_per_atom": 4.65, "band_gap_eV": 0.0, "states_at_fermi_level_per_eV_per_atom": 0.32, "unenhanced_sommerfeld_coefficient_mJ_per_K2_per_mol_of_atoms": 0.75, "density_g_per_cm3": 9.0, "volume_Å3_per_atom": 11.69, "magnetic_order": "none", "dimensions_of_bonding": 3, "is_polar": false, "nearest_neighbours_Å": {"Ni–Ge": 2.32}, "neighbours": {"Ni1": "5 Ge (1 at 2.44 and 4 at 2.50 Å) and 8 Ni (2 at 2.62, 4 at 2.64 and 2 at 2.90 Å)", "Ni2": "4 Ge (2 at 2.32 and 2 at 2.35 Å) and 8 Ni (2 at 2.62, 4 at 2.64 and 2 at 2.90 Å)", "Ge1": "9 Ni (6 at 2.35 and 3 at 2.44 Å)", "Ge2": "9 Ni (3 at 2.32 and 6 at 2.50 Å)"}, "shortest_distances_of_other_pairs_Å": {"Ge–Ge": 2.9}, "lowest_mixture_of_other_formulas": [{"formula": "Ni5Ge3", "space_group": "C2/c", "share_of_atoms": 0.667, "formation_energy_eV_per_atom": -0.27, "structure_is_from": "the Materials Project"}, {"formula": "Ni3Ge", "space_group": "Pm-3m", "share_of_atoms": 0.333, "formation_energy_eV_per_atom": -0.244, "structure_is_from": "the Materials Project"}], "energy_above_that_mixture_meV_per_atom": 6}, "measured": ["Measured on Ni2Ge (Pnma): formation enthalpy -110.1 kJ/mol.", "Measured on Ni2Ge (Pnma): formation enthalpy -111 kJ/mol, or -0.383 eV/atom.", "Measured on Ni2Ge (Pnma): formation enthalpy -111 kJ/mol."], "structure": {"cell": {"a": 6.476, "c": 2.896}, "sites": [["Ni", "3f", 0.3765, 0, 0], ["Ni", "3g", 0.7134, 0, 0.5], ["Ge", "1a", 0, 0, 0], ["Ge", "2d", "1/3", "2/3", 0.5]], "relaxed_in": "r²SCAN", "before_relaxation": {"source": "a calculated one from the Open Quantum Materials Database", "space_group": "P-62m", "cell": {"a": 6.56, "c": 2.924}, "sites": [["Ni", "3f", 0.3762, 0, 0], ["Ni", "3g", 0.7127, 0, 0.5], ["Ge", "1a", 0, 0, 0], ["Ge", "2d", "1/3", "2/3", 0.5]]}}, "notes_on_the_results": {"notes": ["Another structure of this formula, one from the Materials Project in space group Pnma, lies 3 meV per atom below the crystal, which counts as a tie, and has nearly the same volume.", "The relaxed crystal is itself among the listed phases, one from OQMD.", "No lower state came from starting with parallel spins."]}, "run_times": {"relaxation_and_ground_state": ["The learned potential PET-OMat, first guess at the structure, which DFT may not use (9 atoms): 7 s on 4 vCPUs (AMD EPYC).", "r²SCAN single point, 5 runs (9 atoms): from 14 s (432 k-points, light settings) to 28 s (1,088 k-points) on 4 vCPUs (Intel Xeon), summing to 1.9 min.", "r²SCAN relaxation (9 atoms, 468 k-points, 7 steps): 28 s on 4 vCPUs (Intel Xeon).", "r²SCAN relaxation (9 atoms, 1,088 k-points, 5 steps): 18 s on 16 vCPUs (Intel Xeon).", "r²SCAN single point with band energies (9 atoms, 504 k-points, bands at 186 k-points): 62 s on 4 vCPUs (Intel Xeon).", "Together these used 19 vCPU-minutes."]}}